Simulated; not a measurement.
{"formula": "Bi2MoO6", "space_group": "Pca2_1", "property": "core-level shift in X-ray photoemission", "of": {"line": "Mo 3d", "reference": "molybdenum, in space group 229"}, "method": {"name": "r²SCAN without spin–orbit coupling, with a core electron taken out of one atom in a supercell of 144 atoms, and the valence electrons relaxed (ΔSCF). Our own script subtracts the reference crystal's result", "program": "VASP 6.6.1, with our DFT code and pydefect 0.10.1 for a charged supercell's images", "known_error": "In our tests on 16 lines of oxides with a gap, 11 shifts were 0.4 to 1.5 eV above the measured ones, by 1.1 on average, and the others, which were Ti's and those of the narrow-gap Bi₂O₂Se, were up to 0.8 below them."}, "notes": ["The hole leaves the supercell charged. The screening part includes a correction of +0.27 eV for its periodic images, with the electrons' permittivity of 5.6 to 6.0 that our DFT code gives in r²SCAN.", "Counted from the valence band's top, as the known error's measurements of such crystals are too, a shift tells as much of that top as of the atom's charge. Counted from the Fermi level, as most spectra are, the line would lie higher by up to that top's real distance from the conduction band. The top is r²SCAN's, whose error differs between kinds of state, so a small shift between two crystals with unlike tops may be the functional's.", "A positive shift is a higher binding energy than the reference's. The initial-state part is from the level's depth in the ground state, and the screening part is positive where the hole is screened less well than in the reference. Satellites, vibrations and surfaces are left out.", "The level's depth is from the crystal's own cell, and the screening part from two runs of the supercell with the same settings, with the hole and without. There the hole's atom is a species of its own, and the others may have softer PAW files.", "The reference was calculated at its measured structure."], "caution": "The crystal's structure or ground state is in some doubt; see the notes after the results.", "values": {"binding_energy_from_the_valence_band_top_eV": 230.19, "binding_energy_shift_eV": 2.29, "initial_state_part_eV": 0.91, "screening_part_eV": 1.38, "counted_from": "the valence band's top", "reference_counted_from": "the Fermi level"}, "structure": {"cell": {"a": 5.54, "b": 16.318, "c": 5.551}, "sites": [["Bi", "4a", 0.0256, 0.0772, 0.0126], ["Bi", "4a", 0.0234, 0.5771, 0.5], ["Mo", "4a", 0.0073, 0.7496, 0.9806], ["O", "4a", 0.0723, 0.6431, 0.8836], ["O", "4a", 0.0816, 0.1445, 0.4004], ["O", "4a", 0.1973, 0.272, 0.7145], ["O", "4a", 0.2228, 0.7713, 0.6375], ["O", "4a", 0.2352, -0.0003, 0.7257], ["O", "4a", 0.2356, 0.4997, 0.211]], "relaxed_in": "r²SCAN", "starting_structure": "a measured one from the Crystallography Open Database"}, "ground_state": {"method": "r²SCAN", "program": "our DFT code", "energy_above_hull_meV_per_atom": 0, "magnetic_order": "none"}, "notes_on_the_results": {"notes": ["The remaining notes are on the crystal's structure and ground state.", "Only estimates put some other structures of this formula higher, so one may still be lower. They rest partly on a stored DFT result in our DFT code's r²SCAN+rVV10, shifted by a fit to the scale of our DFT code's r²SCAN, and partly on a structure that a learned potential relaxed, and DFT didn't.", "Without spin–orbit coupling, a wide gap in r²SCAN of an oxide of Bi is typically within about 10% of the measured edge of absorption."]}, "run_times": {"this_property": ["Our DFT code, r²SCAN DFPT permittivity and Born charges with their ground state (36 atoms, 36 k-points, further k-points of its own for the field's response): 53 s on 16 vCPUs (AMD EPYC).", "pydefect, image-charge correction: 1 s on 4 vCPUs (Intel Xeon).", "Its runs, timed or not, include those on its reference."]}}